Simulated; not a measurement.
{"formula": "Co6Sn5B2", "space_group": "P-62m", "property": "Bader charges", "method": {"name": "r²SCAN, with Bader's analysis of the density", "program": "our DFT code", "known_error": "In our tests on over 100 crystals, our DFT code's and VASP's mean charges of an element differed by 0.01 e in the median, and by about 0.3 e at most, in perchlorates, where our DFT code's match a calculation with all the electrons."}, "notes": ["Sites are numbered by element in the order of the structure's list, and are given only where an element's atoms differ by 0.05 e or more.", "A Bader charge is not an oxidation state: in a salt it's usually smaller, and in an alloy it also counts how the atoms share the space.", "Our own script averages the atoms' charges, and gives any maximum of the density on a bond between two like atoms of a non-metal or metalloid to those atoms.", "Electrons between the atoms, as in an electride, count as an atom's unless the density has a maximum there.", "The values leave out spin–orbit coupling.", "The remaining notes are on the crystal's structure and ground state.", "r²SCAN puts the magnetic metals Cr, Fe and Co too low in energy beside many of their compounds, so one that has been made can seem unstable, most of all where that element is among its competing phases. r²SCAN puts grey tin, the reference for Sn, about 0.1 eV per atom too far below white tin, the metal (against the real difference in Mehl et al., arXiv:2010.07168). So a metal's formation energy can be about 0.1 eV too high for each Sn atom, as our fit to measured intermetallics also finds, with a wide scatter. That changes its energy above the hull only where elemental Sn is a competing phase."], "structure": {"cell": {"a": 6.318, "c": 5.217}, "sites": [["Co", "6i", 0.2434, 0, 0.245], ["Sn", "2c", "1/3", "2/3", 0], ["Sn", "3g", 0.594, 0, 0.5], ["B", "1a", 0, 0, 0], ["B", "1b", 0, 0, 0.5]], "relaxed_in": "r²SCAN", "starting_structure": "a guess, made by putting other elements into another crystal's structure, and relaxing or resizing it with learned potentials"}, "values": {"mean_charges_e": {"Co": -0.26, "Sn": 0.42, "B": -0.26}, "charges_of_unlike_sites_e": {"Sn1": 0.35, "Sn2": 0.46, "B1": -0.22, "B2": -0.3}, "mean_basin_volumes_Å3": {"Co": 12.2, "Sn": 18.5, "B": 7.4}}, "ground_state": {"method": "r²SCAN", "program": "our DFT code", "energy_above_hull_meV_per_atom": 89, "magnetic_order": "none"}, "run_times": {"this_property": ["Our DFT code, r²SCAN single point with Bader charges (13 atoms, 640 k-points): 47 s on 4 vCPUs (AMD EPYC)."]}}